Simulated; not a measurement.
{"formula": "Nd3NbO7", "space_group": "Cmcm", "property": "Bader charges", "method": {"name": "r²SCAN, with Bader's analysis of the density", "program": "our DFT code", "known_error": "In our tests on ten compounds of lanthanides with 4f in the core, our DFT code's charge on the lanthanide was 0.03 to 0.08 e higher than VASP's, and no other element's differed by more."}, "notes": ["Sites are numbered by element in the order of the structure's list, and are given only where an element's atoms differ by 0.05 e or more.", "A Bader charge is not an oxidation state: in a salt it's usually smaller, and in an alloy it also counts how the atoms share the space.", "Our own script averages the atoms' charges, and gives any maximum of the density on a bond between two like atoms of a non-metal or metalloid to those atoms.", "The remaining notes are on the crystal's structure and ground state.", "A real form can lie above another if it is made at high pressure or temperature. DFT can also misrank two forms, as r²SCAN puts rutile above anatase, and hcp Co above bcc.", "Nd is calculated as trivalent, with its 4f electrons held in the core, so their moment and levels are left out. Its PAW file is pslibrary's, regenerated with an added f projector that was set by agreement with VASP.", "The gap in r²SCAN is usually too narrow, but the 4f levels that are left out, above all Pr's and Tb's, can really lie inside a wide gap, and make the real one narrower still."], "caution": "The crystal's structure or ground state is in some doubt; see the notes after the results.", "structure": {"cell": {"a": 10.975, "b": 7.483, "c": 7.674}, "sites": [["Nd", "4a", 0, 0, 0], ["Nd", "8g", 0.2251, 0.2988, 0.25], ["Nb", "4b", 0, 0.5, 0], ["O", "4c", 0, 0.4283, 0.25], ["O", "8g", 0.1309, 0.0242, 0.25], ["O", "16h", 0.1261, 0.3132, 0.536]], "relaxed_in": "r²SCAN", "starting_structure": "a calculated one from the Materials Project"}, "values": {"mean_charges_e": {"Nd": 2.22, "Nb": 2.87, "O": -1.36}, "charges_of_unlike_sites_e": {"O1": -1.31, "O2": -1.43, "O3": -1.34}, "mean_basin_volumes_Å3": {"Nd": 16.5, "Nb": 8.8, "O": 14.2}}, "ground_state": {"method": "r²SCAN", "program": "our DFT code", "energy_above_hull_meV_per_atom": 10, "magnetic_order_without_4f_moments": "none"}, "notes_on_the_results": {"notes": ["The remaining notes are on the crystal's structure and ground state.", "The crystal lies 10 meV per atom above another structure of this formula, one from the Materials Project in space group Pnma."]}, "run_times": {"this_property": ["Our DFT code, r²SCAN single point with Bader charges (22 atoms, 128 k-points): 42 s on 4 vCPUs (AMD EPYC)."]}}